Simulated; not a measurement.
{"series": "Knocking atoms off Si(100)-(2×1), with one H on each dimer atom, then modified (H replaced by I: 6 in the cell, or 5.1 per nm²), along the normal", "what_changes": "the kicked atoms", "about": "These values are gathered from the members' own records, and the series may have further members that aren't given here. A pair of members is compared in the methods that have both. The methods disagree on it if two put it in opposite orders, each by more than any stated margin, and it's otherwise too close to tell if one is within that margin. Signs are counted likewise. A percentage is null where the mean size is within the margin. Agreement between methods doesn't show that they're right.", "quantities": [{"quantity": "the least kick that takes it off, in eV", "methods_and_checks": ["Molecular dynamics in r²SCAN in VASP, on few k-points, with each threshold found to within 3%. Where surfaces are compared, each has one site, chosen for its few bonds to the host, and beside a foreign atom if any is. It needn't be the easiest site. A group's atoms all get the same velocity, and the threshold for a recoil of just one of them could be quite different. A sample was searched again in other functionals. Three thresholds in r²SCAN were checked against electron-beam damage. A threshold's largest part is the energy to free an atom, which was checked by 24 elements' cohesive energies, without zero-point or spin–orbit terms. In r²SCAN those are a mean of 0.36 eV (6%) off, and the differences between elements 0.51 eV (25%), of which 94% have the right sign. The three thresholds meet the marks that were set beforehand, but those differences miss theirs, of 20%, so a comparison between elemental solids is rough."], "members": [{"member": "I from atom 73, with 1 bond to Si", "r²SCAN": 4.0}, {"member": "SiI from atom 67, with 3 bonds to Si", "note": "Si leaves. A weaker kick tears the group apart, so this doesn't show how strongly its leading atom is held. Its own record lists doubts.", "r²SCAN": 27.4}]}, {"quantity": "the frozen removal energy, in eV", "methods_and_checks": ["In VASP, on few k-points. The energy to take the kicked atoms far away with every atom frozen, theirs and the slab's, as single points on the r²SCAN structure. The slab and the free atoms are each neutral, and each the lowest that a few starting spins led to. The other methods start from r²SCAN's electronic states, and only rVV10 has long-range dispersion. Nothing relaxes, so it's more than a desorption energy. It can't be measured."], "members": [{"member": "I from atom 73, with 1 bond to Si", "r²SCAN": 2.9, "r²SCAN+rVV10": 3.11, "PBEsol": 3.18, "RPBE": 2.48, "HSE06": 2.88}, {"member": "SiI from atom 67, with 3 bonds to Si", "note": "Its own record lists doubts.", "r²SCAN": 6.1, "r²SCAN+rVV10": 6.45, "PBEsol": 6.12, "RPBE": 5.14, "HSE06": 6.14}], "agreement": {"margin": 0.1, "all methods": {"on_each_member's_sign": {"agree": 2, "disagree": 0}, "on_each_pair's_order": {"agree": 1, "disagree": 0}}, "r²SCAN+rVV10 against r²SCAN": {"on_each_member's_sign": {"agree": 2, "disagree": 0}, "on_each_pair's_order": {"agree": 1, "disagree": 0}, "mean_difference": 0.28, "mean_absolute_difference_as_percent_of_the_mean_size": 6.2, "mean_absolute_difference_in_changes_between_members_as_percent_of_their_mean_size": 4.4}, "PBEsol against r²SCAN": {"on_each_member's_sign": {"agree": 2, "disagree": 0}, "on_each_pair's_order": {"agree": 1, "disagree": 0}, "mean_difference": 0.15, "mean_absolute_difference_as_percent_of_the_mean_size": 3.3, "mean_absolute_difference_in_changes_between_members_as_percent_of_their_mean_size": 8.1}, "RPBE against r²SCAN": {"on_each_member's_sign": {"agree": 2, "disagree": 0}, "on_each_pair's_order": {"agree": 1, "disagree": 0}, "mean_difference": -0.69, "mean_absolute_difference_as_percent_of_the_mean_size": 15.3, "mean_absolute_difference_in_changes_between_members_as_percent_of_their_mean_size": 16.9}, "HSE06 against r²SCAN": {"on_each_member's_sign": {"agree": 2, "disagree": 0}, "on_each_pair's_order": {"agree": 1, "disagree": 0}, "mean_difference": 0.01, "mean_absolute_difference_as_percent_of_the_mean_size": 0.7, "mean_absolute_difference_in_changes_between_members_as_percent_of_their_mean_size": 1.9}}}]}